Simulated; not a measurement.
{"formula": "C20H12O5W", "space_group": "P-1", "property": "Bader charges", "method": {"name": "r²SCAN+rVV10, with Bader's analysis of the density", "program": "our DFT code", "known_error": "In our tests on over 100 crystals, our DFT code's and VASP's mean charges of an element differed by 0.01 e in the median, and by about 0.3 e at most, in perchlorates, where our DFT code's match a calculation with all the electrons."}, "notes": ["Sites are numbered by element in the order of the structure's list, and are given only where an element's atoms differ by 0.05 e or more.", "A Bader charge is not an oxidation state: in a salt it's usually smaller, and in an alloy it also counts how the atoms share the space.", "Our own script averages the atoms' charges, and gives any maximum of the density on a bond between two like atoms of a non-metal or metalloid to those atoms.", "The values leave out spin–orbit coupling."], "caution": "The crystal's structure or ground state is in some doubt; see the notes after the results.", "values": {"mean_charges_e": {"W": 1.64, "H": 0.07, "C": 0.18, "O": -1.2}, "charges_of_unlike_sites_e": {"C1": 0.43, "C2": 0.87, "C3": 0.84, "C4": 0.78, "C5": 0.41, "C6": 0.83, "C7": -0.03, "C8": -0.01, "C9": -0.03, "C10": -0.03, "C11": -0.03, "C12": -0.42, "C13": -0.1, "C14": 0.08, "C15": -0.03, "C16": -0.02, "C17": 0.06, "C18": -0.03, "C19": -0.01, "C20": -0.03, "O1": -1.2, "O2": -1.21, "O3": -1.16, "O4": -1.23, "O5": -1.21}, "mean_basin_volumes_Å3": {"W": 13.0, "H": 6.7, "C": 11.0, "O": 18.8}}, "structure": {"cell": {"a": 8.777, "b": 9.229, "c": 10.805, "alpha": 93.07, "beta": 94.59, "gamma": 106.01}, "sites": [["W", "2i", 0.1334, 0.2802, 0.2491], ["H", "2i", 0.041, 0.1858, 0.6582], ["H", "2i", 0.0844, 0.807, 0.4781], ["H", "2i", 0.0821, 0.1176, 0.5094], ["H", "2i", 0.1458, 0.5608, -0.0014], ["H", "2i", 0.2515, 0.6088, 0.6408], ["H", "2i", 0.2516, 0.7916, 0.1421], ["H", "2i", 0.3006, 0.1215, 0.0128], ["H", "2i", 0.3177, 0.4849, 0.8529], ["H", "2i", 0.3827, 0.0699, 0.5223], ["H", "2i", 0.4106, 0.2489, 0.7068], ["H", "2i", 0.4487, 0.8598, 0.6503], ["H", "2i", 0.4711, 0.05, 0.8643], ["C", "2i", 0.037, 0.2005, 0.5591], ["C", "2i", 0.0482, 0.4629, 0.228], ["C", "2i", 0.0673, 0.2177, 0.0658], ["C", "2i", 0.0791, 0.8528, 0.7245], ["C", "2i", 0.1929, 0.3873, 0.441], ["C", "2i", 0.2082, 0.0939, 0.2778], ["C", "2i", 0.267, 0.6303, 0.9962], ["C", "2i", 0.3041, 0.5393, 0.4593], ["C", "2i", 0.324, 0.6403, 0.5647], ["C", "2i", 0.3264, 0.7601, 0.0769], ["C", "2i", 0.3626, 0.5874, 0.9142], ["C", "2i", 0.3789, 0.468, 0.2625], ["C", "2i", 0.3874, 0.3762, 0.1757], ["C", "2i", 0.4015, 0.5797, 0.3616], ["C", "2i", 0.421, 0.1921, 0.0095], ["C", "2i", 0.4352, 0.7804, 0.5699], ["C", "2i", 0.4792, 0.3238, 0.0894], ["C", "2i", 0.4697, 0.1798, 0.5278], ["C", "2i", 0.485, 0.279, 0.6317], ["C", "2i", 0.4821, 0.8484, 0.0736], ["O", "2i", 0.0006, 0.5666, 0.2205], ["O", "2i", 0.0246, 0.1831, 0.962], ["O", "2i", 0.1382, 0.349, 0.5479], ["O", "2i", 0.2015, 0.9387, 0.7151], ["O", "2i", 0.2416, 0.9836, 0.2945]], "relaxed_in": "r²SCAN+rVV10", "starting_structure": "a measured one from the Crystallography Open Database"}, "ground_state": {"method": "r²SCAN+rVV10", "program": "our DFT code", "energy_above_hull_meV_per_atom": 365, "magnetic_order": "none"}, "notes_on_the_results": {"notes": ["The basins leave out 3% of the cell, where the density is under 0.001 electrons per bohr³.", "The remaining notes are on the crystal's structure and ground state.", "Its volume ends 7% smaller than in the measured structure from which it began. The calculation leaves out thermal and zero-point expansion.", "In our tests on crystals of molecules, so narrow a gap in r²SCAN+rVV10 was typically 25 to 40% narrower than HSE06's."]}, "run_times": {"this_property": ["Our DFT code, r²SCAN+rVV10 single point with Bader charges (76 atoms, 48 k-points): 40 s on 16 vCPUs (AMD EPYC)."]}}